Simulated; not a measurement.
{"formula": "ScPdAs", "space_group": "P6_3mc", "property": "plasma frequency and Fermi velocity", "method": {"name": "r²SCAN", "program": "The DFT code and BoltzTraP2 26.3.1", "known_error": "In our tests on 28 metals, its plasma frequencies missed the measured ones by 13% in the median and were mostly too high, most of all in the magnets Fe and FeSn, at 1.7 and 2.6 times the measured."}, "notes": ["BoltzTraP2 interpolated the bands from 960 irreducible k-points. The sums over the Fermi surface are at 300 K, without spin–orbit coupling. The plasma frequency is Drude's, unscreened. All electrons are taken to have one mean free path λ, which isn't calculated. Correlations that make electrons heavier are left out."], "caution": "Some of these results are doubtful; see the notes after them.", "structure": {"cell": {"a": 4.222, "c": 6.891}, "sites": [["Sc", "2a", 0, 0, 0], ["Pd", "2b", "1/3", "2/3", 0.1886], ["As", "2b", "1/3", "2/3", 0.8007]], "relaxed_in": "r²SCAN", "starting_structure": "a calculated one, made by putting other elements into a structure from the Materials Project or the Crystallography Open Database and relaxing it with the learned potential PET-OMat"}, "values": {"plasma_frequency_eV": 0.34, "rms_fermi_velocity_1e5_m_per_s": 2.31, "resistivity_times_mean_free_path_1e-16_ohm_m2": null, "lowest_plasma_frequency_eV": 0.28, "highest_plasma_frequency_eV": 0.37, "resistivity_times_mean_free_path_along_best_axis_1e-16_ohm_m2": null, "resistivity_times_mean_free_path_along_worst_axis_1e-16_ohm_m2": null}, "ground_state": {"method": "r²SCAN", "program": "dft", "energy_above_hull_meV_per_atom": 77, "magnetic_order": "none"}, "notes_on_the_results": {"notes": ["The plasma frequency is 0.37 eV in the ab plane and 0.28 along c, with a root mean square of 0.34. On their own k-mesh, these sums have 0.015 states per eV and atom at the Fermi level.", "The resistivity times λ is 1000 × 10⁻¹⁶ Ω m² in the ab plane and 1600 along c, with a harmonic mean of 1100. A product of over 999 isn't given as a value, since it is only rough, and the k-mesh's noise can make it far too low.", "In this method it has few carriers, whose number rests on a slight overlap of the bands, so these figures are only rough.", "The remaining notes are on the crystal's structure and ground state.", "The crystal lies 77 meV per atom above another structure of this formula, one from OQMD in space group Pnma.", "The ground state's bands, in r²SCAN, touch or overlap only slightly, and that functional can close a real gap."]}, "run_times": {"this_property": ["r²SCAN single point with band energies, 5 runs (6 atoms, 600 k-points): from 23 s (bands at 64 k-points) to 45 s (bands at 320 k-points) on 4 vCPUs (Intel Xeon), summing to 3.0 min.", "r²SCAN single point with band energies, 2 runs (6 atoms, 600 k-points): 14 s (bands at 416 k-points) and 22 s (bands at 960 k-points) on 16 vCPUs (Intel Xeon).", "BoltzTraP2, band interpolation and Boltzmann transport, 4 runs (6 atoms): from 2 s (4 bands, 64 irreducible k-points) to 7 s (4 bands, 960 irreducible k-points) on 4 vCPUs (AMD EPYC), summing to 15 s.", "Together these used 23 vCPU-minutes."]}}